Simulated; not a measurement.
{"formula": "GeWF6", "space_group": "R-3", "property": "band gap", "method": {"name": "HSE06, without phonons or spin–orbit coupling", "program": "dft", "known_error": "In our one test on a magnet of a 4d or 5d metal HSE06's gap was about 2 eV wider than the measured one, and in 44 magnetic insulators of 3d metals it missed by 0.7 eV on average."}, "notes": ["Whether the gap is direct is judged in the zone of the magnetic cell, which is twice as large as the crystal's primitive cell and folds its bands.", "Spin–orbit coupling, which is left out, may change this gap.", "An atomic sphere holds only a third to three quarters of a 4d or 5d ion's spin.", "The remaining notes are on the crystal's structure and ground state.", "The gap in r²SCAN+U may be too narrow, but a U on Mo or W can also open a gap in a crystal that is really a metal.", "The magnetic orders were compared without spin–orbit coupling, which is strong on W, and can change which is lowest.", "r²SCAN+U can choose the wrong magnetic order, or give one to a crystal that really has none."], "caution": "The crystal's structure or ground state is in some doubt; see the notes after the results.", "structure": {"cell": {"a": 5.228, "c": 15.26}, "sites": [["Ge", "3a", 0, 0, 0], ["W", "3b", 0, 0, 0.5], ["F", "18f", 0.0262, 0.37, 0.2451]], "relaxed_in": "r²SCAN+U (U = 3 eV on W)", "starting_structure": "a calculated one from the Alexandria database"}, "values": {"band_gap_eV": 2.0, "gap_type": "indirect, but nearly direct", "least_direct_gap_eV": 2.03, "band_gap_with_spin_orbit_eV": null, "sizes_of_the_largest_moments_within_atomic_spheres_μB": {"W": 0.95}}, "ground_state": {"method": "r²SCAN+U", "program": "dft", "energy_above_hull_meV_per_atom": 64, "band_gap_eV": 2.2, "band_gap_with_spin_orbit_eV": 2.17, "magnetic_order": "antiferromagnetic", "kind_of_order_is_decided_in_this_method": false}, "notes_on_the_results": {"notes": ["HSE06 with spin–orbit coupling isn't set up here for magnets. The change that the coupling makes in r²SCAN+U would leave a gap of 1.97 eV, but what it does to this partly filled shell there needn't hold in HSE06.", "The remaining notes are on the crystal's structure and ground state.", "The magnetic order is undecided, since the lowest states are too close to rank with confidence.", "The gap depends on the order: in r²SCAN+U and on the same k-points, another state, with a net moment of 2.0 μB per formula unit, has a gap that is 0.28 eV narrower."]}, "run_times": {"this_property": ["HSE06 single point with band energies, 2 runs (16 atoms, 32 k-points, bands at 1 k-point, spin-polarised): 28 to 43 s each on 16 vCPUs (AMD EPYC).", "PBEsol+U single point, 2 runs (16 atoms, 16 k-points, spin-polarised): 6 to 7 s each on 4 vCPUs (AMD EPYC).", "PBEsol+U search for the lowest filling of the orbitals (16 atoms, 16 k-points, spin-polarised, light settings): 37 s on 4 vCPUs (AMD EPYC).", "Together these used 22 vCPU-minutes."]}}